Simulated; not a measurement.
{"formula": "Cs3BaCd2Cl9", "space_group": "P-3m1", "property": "spin–orbit splittings at the band edges", "method": {"name": "r²SCAN with spin–orbit coupling", "program": "dft", "known_error": "In our tests on 11 semiconductors with no atom heavier than tellurium, r²SCAN's split-off energies were typically 5% under the measured ones (in Carrier and Wei, arXiv:cond-mat/0403409), while its gaps are usually too narrow, and its spin splittings have had only one test against measurement (Sakano et al., arXiv:1205.3005)."}, "notes": ["The bands, and so the gap, were made self-consistent with spin–orbit coupling, with no atom moved.", "The crystal has an inversion, which with time reversal keeps every level twofold, so no band's spins are split.", "The remaining notes are on the crystal's structure and ground state.", "The gap of a halide in r²SCAN+rVV10 is typically 25 to 35% too narrow, by our tests."], "values": {"r²SCAN_gap_without_the_coupling_eV": 3.93, "r²SCAN_gap_with_the_coupling_eV": 3.91, "valence_top_at": "Γ", "conduction_bottom_at": "Γ", "valence_spin_splitting_meV": 0, "valence_spin_splitting_coefficient_α_eV_Å": 0, "conduction_spin_splitting_meV": 0, "conduction_spin_splitting_coefficient_α_eV_Å": 0}, "structure": {"cell": {"a": 7.595, "c": 9.692}, "sites": [["Cs", "1a", 0, 0, 0], ["Cs", "2d", "1/3", "2/3", 0.3031], ["Ba", "1b", 0, 0, 0.5], ["Cd", "2d", "1/3", "2/3", 0.848], ["Cl", "3e", 0.5, 0, 0], ["Cl", "6i", 0.174, 0.826, 0.6921]], "relaxed_in": "r²SCAN+rVV10", "starting_structure": "a calculated one from the Alexandria database"}, "ground_state": {"method": "r²SCAN+rVV10", "program": "dft", "energy_above_hull_meV_per_atom": 46, "magnetic_order": "none"}, "notes_on_the_results": {"notes": ["Without the coupling, neither edge is a threefold level that lies clear of the other bands, so no split-off energy is given."]}, "run_times": {"this_property": ["r²SCAN single point, 2 runs (15 atoms): 23 s (18 k-points) and 24 s (100 k-points) on 4 vCPUs (Intel Xeon).", "r²SCAN single point with band energies, 2 runs (15 atoms, 18 k-points): 33 s (bands at 11 k-points) and 38 s (bands at 24 k-points) on 4 vCPUs (Intel Xeon).", "r²SCAN+SOC single point with band energies (15 atoms, 18 k-points, with a search for the band edges over many further k-points): 30 s on 16 vCPUs (Intel Xeon).", "Together these used 16 vCPU-minutes."]}}